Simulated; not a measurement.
{"formula": "PdSiF6", "space_group": "R-3", "property": "phonon spectrum", "method": {"name": "harmonic phonons by finite displacements in r²SCAN", "program": "The DFT code for the forces and phonopy 4.13 for the interpolation, with our own scripts for the force constants and sums", "known_error": "In our tests of r²SCAN on magnetic insulators, mostly with a U, the highest optical frequency at Γ, without any longitudinal shift, was typically 1% from the measured one and at worst 35% (17 crystals), and the entropy, which lacks the spins' part, up to 22% too low (4)."}, "notes": ["The force constants are from frozen waves at 4 distinct wavevectors, on a superlattice that is at least 9 Å across.", "The LO–TO splitting is from Born charges and ε∞ found by perturbation theory with PBEsol+U, on the crystal as relaxed in PBEsol+U, with a U of 3.5 eV on Pd, so the longitudinal modes and the highest frequency are less sure than the rest.", "The optical frequencies at Γ are without the shift of the longitudinal modes.", "On a superlattice under 10 Å across the displacements may be off by 5% or more, since it has few of the long waves on which they rest.", "The sums over the modes are given whether or not the crystal survives to each temperature, and leave out anharmonicity, thermal expansion and the spins' part.", "An instability between the calculated wavevectors could be missed, as could a weak one to a uniform strain.", "The Debye temperature is that of a Debye spectrum with the same mean frequency, and can lie far from the usual one, which rests on the sound waves.", "The dispersion's lines are in the reciprocal axes of the conventional cell, and run from Γ up to the wave that doubles the primitive cell. A point with * is interpolated, which is least sure for the lowest branches, and can make a real mode imaginary. At ζ = 0 the longitudinal modes have their shift for that direction. On a superlattice under 10 Å across, a low mode with * can be off by half or more, as one was in our test of HfVGe.", "Wavevectors q are in the reciprocal axes of the conventional cell.", "The remaining notes are on the crystal's structure and ground state.", "r²SCAN can choose the wrong magnetic order, or give one to a crystal that really has none."], "caution": "The crystal's structure or ground state is in some doubt; see the notes after the results.", "values": {"has_imaginary_modes": false, "highest_frequency_cm-1": 834, "optical_frequencies_at_gamma_cm-1": [142, 142, 182, 193, 193, 223, 271, 271, 334, 386, 409, 409, 463, 489, 489, 492, 492, 682, 682, 687, 690], "highest_longitudinal_frequency_at_gamma_cm-1": 830, "frequencies_at_zone_boundary_cm-1": {"q = (0, 1/2, 1)": [78, 79, 108, 114, 137, 179, 185, 191, 195, 280, 285, 333, 368, 396, 412, 470, 488, 500, 513, 566, 677, 693, 695, 720], "q = (1/2, 0, 1/2)": [82, 99, 108, 126, 144, 169, 179, 193, 260, 263, 278, 316, 378, 412, 423, 456, 486, 488, 489, 502, 682, 694, 700, 806], "q = (0, 0, 3/2)": [96, 96, 114, 126, 126, 171, 189, 189, 252, 269, 269, 338, 390, 411, 411, 470, 483, 483, 486, 486, 684, 693, 693, 834]}, "dispersion_cm-1": {"(ζ, 0, 0)": {"ζ = 0": [0, 0, 0, 142, 142, 182, 193, 215, 223, 271, 282, 334, 386, 409, 409, 463, 489, 489, 492, 506, 682, 687, 690, 808], "ζ = 3/8*": [64, 96, 101, 123, 134, 173, 186, 195, 245, 269, 278, 323, 378, 408, 419, 458, 486, 488, 499, 506, 681, 695, 699, 796], "ζ = 3/4*": [70, 92, 107, 135, 149, 158, 183, 189, 242, 268, 279, 331, 379, 407, 414, 466, 486, 488, 502, 505, 681, 689, 707, 793], "ζ = 9/8*": [71, 86, 104, 133, 136, 171, 185, 190, 243, 269, 275, 338, 385, 409, 411, 468, 485, 489, 493, 495, 680, 692, 697, 817], "ζ = 3/2": [78, 79, 108, 114, 137, 179, 185, 191, 195, 280, 285, 333, 368, 396, 412, 470, 488, 500, 513, 566, 677, 693, 695, 720]}, "(ζ, ζ, 0)": {"ζ = 0": [0, 0, 0, 142, 142, 182, 193, 215, 223, 271, 282, 334, 386, 409, 409, 463, 489, 489, 492, 506, 682, 687, 690, 808], "ζ = 1/6*": [53, 74, 94, 123, 138, 180, 182, 199, 244, 270, 279, 324, 381, 411, 414, 458, 483, 487, 497, 509, 684, 691, 696, 800], "ζ = 1/4*": [75, 90, 102, 130, 142, 171, 176, 190, 246, 273, 277, 321, 376, 409, 415, 458, 485, 488, 500, 517, 682, 693, 704, 783], "ζ = 1/3*": [84, 90, 100, 138, 149, 160, 175, 181, 236, 278, 279, 323, 373, 405, 413, 462, 484, 498, 502, 533, 679, 694, 710, 754], "ζ = 1/2": [78, 79, 108, 114, 137, 179, 185, 191, 195, 280, 285, 333, 368, 396, 412, 470, 488, 500, 513, 566, 677, 693, 695, 720]}, "(0, 0, ζ)": {"ζ = 0": [0, 0, 0, 142, 142, 193, 193, 212, 223, 271, 271, 353, 386, 409, 409, 467, 489, 489, 492, 492, 682, 682, 687, 830], "ζ = 3/8*": [35, 35, 45, 140, 140, 192, 192, 198, 234, 271, 271, 351, 387, 409, 409, 467, 487, 487, 492, 492, 684, 684, 687, 831], "ζ = 3/4*": [66, 66, 83, 134, 134, 182, 191, 191, 245, 271, 271, 345, 389, 410, 410, 468, 484, 484, 491, 491, 685, 688, 688, 832], "ζ = 9/8*": [88, 88, 107, 128, 128, 172, 189, 189, 250, 270, 270, 340, 390, 411, 411, 469, 483, 483, 488, 488, 684, 692, 692, 834], "ζ = 3/2": [96, 96, 114, 126, 126, 171, 189, 189, 252, 269, 269, 338, 390, 411, 411, 470, 483, 483, 486, 486, 684, 693, 693, 834]}}, "density_of_states": {"bin_width_cm-1": 50, "percent_of_modes": [1, 9, 10, 13, 4, 9, 4, 4, 8, 14, 7, 0, 0, 10, 4, 2, 1]}, "mean_frequency_cm-1": 362, "mean_frequency_by_element_cm-1": {"Pd": 158, "Si": 555, "F": 364}, "debye_temperature_of_the_mean_frequency_K": 695, "widest_gap_cm-1": 109, "branch_groups": [{"branches": 11, "range_cm-1": [0, 285], "kinetic_energy_percent": {"F": 69, "Pd": 26}}, {"branches": 1, "range_cm-1": [316, 353], "kinetic_energy_percent": {"F": 94}}, {"branches": 3, "range_cm-1": [368, 423], "kinetic_energy_percent": {"F": 99}}, {"branches": 1, "range_cm-1": [456, 470], "kinetic_energy_percent": {"F": 73, "Si": 25}}, {"branches": 4, "range_cm-1": [480, 566], "kinetic_energy_percent": {"F": 88, "Si": 11}}, {"branches": 4, "range_cm-1": [675, 834], "kinetic_energy_percent": {"F": 57, "Si": 43}}], "zero_point_energy_meV_per_atom": 67.4, "vibrational_free_energy_meV_per_atom": {"50 K": 67, "100 K": 65, "200 K": 56, "298 K": 39, "600 K": -48, "1000 K": -219}, "vibrational_entropy_J_per_K_mol_atoms": {"50 K": 1.4, "100 K": 5.2, "200 K": 13.0, "298 K": 19.8, "600 K": 34.7, "1000 K": 46.8}, "isochoric_heat_capacity_J_per_K_mol_atoms": {"50 K": 3.2, "100 K": 8.0, "200 K": 15.0, "298 K": 18.9, "600 K": 23.0, "1000 K": 24.2}, "isochoric_specific_heat_at_298_K_J_per_g_K": 0.608, "mean_on_site_force_constant_N_per_m": {"Pd": 208, "Si": 595, "F": 188}, "rms_displacement_along_one_axis_at_298_K_Å": {"Pd": 0.082, "Si": 0.076, "F": 0.105}, "rms_displacement_along_one_axis_at_0_K_Å": {"Pd": 0.037, "Si": 0.042, "F": 0.06}, "rms_displacement_by_axis_at_298_K_Å": {"Pd": {"c": 0.081, "perpendicular to c": 0.082}, "Si": {"c": 0.074, "perpendicular to c": 0.078}, "F": {"c": 0.109, "perpendicular to c": 0.104}}}, "structure": {"cell": {"a": 4.914, "c": 13.374}, "sites": [["Pd", "3a", 0, 0, 0], ["Si", "3b", 0, 0, 0.5], ["F", "18f", -0.0028, 0.2804, 0.5729]], "relaxed_in": "r²SCAN", "starting_structure": "a calculated one from the Alexandria database"}, "ground_state": {"method": "r²SCAN", "program": "dft", "energy_above_hull_meV_per_atom": 0, "magnetic_order": "ferromagnetic", "kind_of_order_is_decided_in_this_method": false}, "notes_on_the_results": {"notes": ["The zone's boundary is listed only where a wave doubles the cell. The softest mode there has 49% of its kinetic energy on Pd, 40% on F and 11% on Si, and moves the atoms mostly perpendicular to c.", "The forces are those of its calculated ferromagnetic order at 0 K.", "The remaining notes are on the crystal's structure and ground state.", "The magnetic order is undecided, since the lowest states are too close to rank with confidence.", "The gap depends on the order: in r²SCAN and on the same k-points, another state, with opposed spins and no net moment, has a gap that is 0.05 eV wider.", "Without a U, the gap in r²SCAN of a compound with moments on an open d shell can be several times too narrow."]}, "run_times": {"this_property": ["r²SCAN single point, 11 runs (8 atoms, 200 k-points, spin-polarised): 10 to 28 s each on 4 vCPUs, summing to 3.8 min.", "r²SCAN single point, 32 runs (16 atoms, 100 k-points, spin-polarised): 11 to 21 s each on 16 vCPUs, summing to 8.2 min.", "PBEsol+U single point, 2 runs (8 atoms, spin-polarised): 7 s (100 k-points) and 9 s (432 k-points) on 4 vCPUs (Intel Xeon).", "PBEsol+U relaxation (8 atoms, 100 k-points, spin-polarised, 7 steps): 9 s on 4 vCPUs (Intel Xeon).", "PBEsol+U single point with band energies, 3 runs (8 atoms, 432 k-points, spin-polarised): from 12 s (bands at 19 k-points) to 17 s (bands at 138 k-points) on 4 vCPUs (Intel Xeon), summing to 42 s.", "PBEsol+U DFPT permittivity and Born charges with their ground state (8 atoms, 100 k-points, further k-points of its own for the field's response, spin-polarised): 9 s on 16 vCPUs (AMD EPYC).", "phonopy, phonon spectrum and thermal properties from given force constants (8 atoms): 4 s on 4 vCPUs (Intel Xeon).", "phonopy, phonon density of states from given force constants (8 atoms): 3 s on 4 vCPUs (Intel Xeon).", "phonopy, phonon dispersion from given force constants (8 atoms): 2 s on 4 vCPUs (Intel Xeon).", "Together these used 2.6 vCPU-hours."]}}